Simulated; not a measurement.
{"formula": "RbPu3O9", "space_group": "P-1", "property": "orbital make-up of the electronic states", "method": {"name": "r²SCAN+U (U = 1 eV on Pu), with Löwdin's projections of the states", "program": "dft", "known_error": "We haven't tested it with a U on an f shell, and without a U another choice of orbitals often changes a share by 10 to 60% of itself, and typically moves a centre by 0.1 eV, or by 0.3 for an early metal's d and 0.7 for a metal's p."}, "notes": ["The DFT code projects the states on free atoms' orbitals, made orthogonal by Löwdin's method, and our own script averages over energy, so counts and shares are approximate.", "A shell's centre is the mean energy of the middle 80% of its filled states, over all its element's atoms, and its marks are the means around their 10% and 90% points. Its count includes its share of the bonds, so a formally empty shell has one too.", "What a shell has below the lowest energy that is counted, as in the 2s bands of N, O and F, is left out, so its count can be short.", "Energies are from the Fermi level, and states are counted down to −12 eV, or −17 for Rb 4p. A shell may have gaps between its marks, so its centre is a mean and needn't be a level. Weight in a distant band can pull a mark far out, and the centre too.", "The U lowers the filled states of the shell that it acts on and raises the empty ones, so these figures depend on its size.", "In reality the 5f states of Pu are much changed by spin–orbit coupling and by correlation, which are left out, so their figures are only a rough guide.", "Densities of states are of both spins, and are converged to about 5%, except beside narrow peaks and in dips. Those at the Fermi level are averaged over about 0.1 eV, so beside a steep edge they take in its tail.", "The empty d shell of Rb isn't projected on, though those of Ca, Sr and Ba are. So the other atoms' figures take in part of that weight, and can read up to about a fifth higher than they would beside one of those three.", "The rest of the states lies in shells that aren't named, such as most elements' outer s, or in no orbital, as between the atoms. Most metals' empty p shells aren't projected on, so their neighbours' counts and shares take in part of that weight.", "The d shell of Pu is wide enough to take in part of the neighbours' states, so its weight in the filled states and at the Fermi level can be too high.", "These states are calculated without spin–orbit coupling, which would split Rb 4p.", "The remaining notes are on the crystal's structure and ground state.", "r²SCAN+U can choose the wrong magnetic order, or give one to a crystal that really has none.", "With a U, an order of the f orbitals can distort a crystal far more than it really does."], "caution": "The crystal's structure or ground state is in some doubt; see the notes after the results.", "structure": {"cell": {"a": 4.165, "b": 7.985, "c": 8.022, "alpha": 60.27, "beta": 89.28, "gamma": 89.45}, "sites": [["Rb", "1a", 0, 0, 0], ["Pu", "1e", 0.5, 0.5, 0], ["Pu", "1f", 0.5, 0, 0.5], ["Pu", "1h", 0.5, 0.5, 0.5], ["O", "1b", 0, 0, 0.5], ["O", "1c", 0, 0.5, 0], ["O", "1g", 0, 0.5, 0.5], ["O", "2i", 0.4874, 0.7637, 0.8263], ["O", "2i", 0.4954, 0.8252, 0.4034], ["O", "2i", 0.4968, 0.5875, 0.2287]], "relaxed_in": "r²SCAN+U (U = 1 eV on Pu)", "starting_structure": "a calculated one from the Alexandria database"}, "values": {"filled_shells": {"Rb 4p": {"electrons_per_atom": 6.0, "centre_eV": -10.91, "lower_mark_eV": -11.1, "upper_mark_eV": -10.9}, "Pu 6d": {"electrons_per_atom": 1.5, "centre_eV": -4.24, "lower_mark_eV": -5.3, "upper_mark_eV": -2.7}, "Pu 5f": {"electrons_per_atom": 4.7, "centre_eV": -2.47, "lower_mark_eV": -4.2, "upper_mark_eV": -0.9}, "O 2p": {"electrons_per_atom": 4.4, "centre_eV": -3.39, "lower_mark_eV": -5.0, "upper_mark_eV": -1.6}}, "states_at_the_fermi_level_per_eV_per_atom": 0.064, "mean_states_per_eV_per_atom_in_ranges_from_the_fermi_level": {"−1.5 to 0 eV": 0.4, "−0.3 to 0 eV": 0.12, "0 to 0.3 eV": 0.095, "0 to 1.5 eV": 0.44}, "shares_at_the_fermi_level_percent": {"Pu 5f": 65, "O 2p": 29, "Pu 6d": 2, "the rest": 4}, "states_at_the_fermi_level_per_eV_per_atom_of_its_element": {"Pu 6d": 0.004, "Pu 5f": 0.18, "O 2p": 0.027}}, "ground_state": {"method": "r²SCAN+U", "program": "dft", "energy_above_hull_meV_per_atom": 164, "magnetic_order": "ferromagnetic", "kind_of_order_is_decided_in_this_method": false}, "notes_on_the_results": {"notes": ["Within 1.5 eV of the Fermi level the density of states, per eV and atom and averaged over about 0.1 eV, is highest (1.55) at −1.45 eV. It stays above half of that from −1.68 to −1.32 eV, which reaches beyond those 1.5 eV. Within 1.5 eV of the Fermi level it is lowest (0.064) at the Fermi level.", "The remaining notes are on the crystal's structure and ground state.", "The crystal's relaxation began in space group P6/mmm with 13 atoms in the primitive cell, and didn't keep that symmetry.", "The ground state's moments on plutonium are the spins alone, without the orbital moments that spin–orbit coupling brings. The real moments on plutonium, and their order, may be quite different, or they may vanish.", "The magnetic order is undecided, since the lowest states are too close to rank with confidence.", "The electrons with a U may settle in several states, and this is the lowest that a search found in this cell.", "The crystal comes out as a metal with its U, which suits insulators: a U favours moments, and an order of charges or orbitals that would open a gap can be missed."]}, "run_times": {"this_property": ["r²SCAN+U single point with density of states (13 atoms, 225 k-points, 1,600-point k-mesh for the density of states, spin-polarised): 2.2 min on 16 vCPUs (AMD EPYC)."]}}